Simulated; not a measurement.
{"formula": "C2H2Cl2N2PbS2", "space_group": "P2_12_12_1", "property": "spin–orbit splittings at the band edges", "method": {"name": "r²SCAN with spin–orbit coupling", "program": "dft", "known_error": "In our tests on 11 semiconductors with no atom heavier than tellurium, r²SCAN's split-off energies were typically 5% under the measured ones (in Carrier and Wei, arXiv:cond-mat/0403409), while its gaps are usually too narrow, and its spin splittings have had only one test against measurement (Sakano et al., arXiv:1205.3005)."}, "notes": ["The bands, and so the gap, were made self-consistent with spin–orbit coupling, with no atom moved.", "Coordinates of k are in the reciprocal axes of the conventional cell.", "The remaining notes are on the crystal's structure and ground state.", "Without spin–orbit coupling, the gap in r²SCAN+rVV10 of a halide of Tl or Pb is typically about 10% too narrow.", "With spin–orbit coupling a gap in r²SCAN+rVV10 is usually too narrow, so it needn't be nearer the real one than the gap without."], "values": {"r²SCAN_gap_without_the_coupling_eV": 3.02, "r²SCAN_gap_with_the_coupling_eV": 2.84, "valence_top_at": "near k = (0, 0.48, 0)", "conduction_bottom_at": "near k = (0.06, 0.17, 0)", "valence_spin_splitting_meV": 6, "valence_spin_splitting_coefficient_α_eV_Å": 0.18, "conduction_spin_splitting_meV": 150, "conduction_spin_splitting_coefficient_α_eV_Å": 0.62}, "structure": {"cell": {"a": 4.069, "b": 8.346, "c": 21.941}, "sites": [["Pb", "4a", 0.0486, 0.0411, 0.4507], ["C", "4a", 0.0806, 0.1306, 0.2333], ["C", "4a", 0.186, 0.8206, 0.6328], ["N", "4a", 0.1931, -0.001, 0.2101], ["N", "4a", 0.1747, 0.9711, 0.6547], ["H", "4a", -0.0354, 0.137, 0.2776], ["H", "4a", 0.0922, 0.0683, 0.6308], ["S", "4a", 0.0618, 0.7601, 0.5634], ["S", "4a", 0.1329, 0.298, 0.1885], ["Cl", "4a", 0.0521, 0.3569, 0.6357], ["Cl", "4a", 0.0626, 0.3856, 0.4595]], "relaxed_in": "r²SCAN+rVV10", "starting_structure": "a measured one from the Crystallography Open Database"}, "ground_state": {"method": "r²SCAN+rVV10", "program": "dft", "energy_above_hull_meV_per_atom": 212, "magnetic_order": "none"}, "notes_on_the_results": {"notes": ["Without the coupling, neither edge is a threefold level that lies clear of the other bands, so no split-off energy is given.", "Spins at the valence edge: the band's two branches lie 5.7 meV apart. The edge lies 0.016 Å⁻¹ from the zone-boundary point k = (0, 0.5, 0), where time reversal makes them meet, and 1.5 meV higher than the band there. Near that point they part by 2αk, with a linear coefficient α of 0.18 eV Å along [0 1 0] and next to nothing across it. The spins keep mostly to one axis, along [0 1 0]. Their component along it makes up 100% of their squared length, with each direction of k weighted by its splitting squared. Rashba's pattern makes up 0% of the spins' squared length, with the same weights.", "Spins at the conduction edge: the next level's spin isn't opposed to the edge's. The edge and the nearest level with an opposed spin lie 148 meV apart. The edge lies 0.158 Å⁻¹ from Γ, where time reversal makes them meet, and 34 meV lower than the band there. Near Γ they part by 2αk, with a linear coefficient α of 0.62 eV Å along [1 0 0], 0.38 along [0 1 0], and 0.14 at right angles to both. The edge's offset is partly in a direction with less splitting, and parts the levels only as 0.123 Å⁻¹ would at the largest α. The spins turn the opposite way to k as k goes round the point, in Dresselhaus's pattern. Their component along any one axis makes up at most 70% of their squared length, with each direction of k weighted by its splitting squared. Rashba's pattern makes up 0% of the spins' squared length, with the same weights."]}, "run_times": {"this_property": ["r²SCAN single point (44 atoms, 16 k-points): 40 s on 4 vCPUs (AMD EPYC).", "r²SCAN single point (44 atoms, 64 k-points): 27 s on 16 vCPUs (AMD EPYC).", "r²SCAN single point with band energies, 3 runs (44 atoms, 16 k-points): from 15 s (bands at 9 k-points) to 35 s (bands at 45 k-points) on 16 vCPUs (AMD EPYC), summing to 81 s.", "r²SCAN+SOC single point with band energies (44 atoms, 16 k-points, with a search for the band edges over many further k-points): 4.0 min on 16 vCPUs (AMD EPYC).", "Together these used 96 vCPU-minutes."]}}